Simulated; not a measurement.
{"formula": "CuAu5", "space_group": "C2/m", "property": "electric field gradients and quadrupole couplings", "method": {"name": "r²SCAN", "program": "dft", "known_error": "These runs use's own PAW data, which differ from the ground state's."}, "notes": ["The gradients are for atoms at rest. Vzz is the tensor's principal value of largest size. A coupling is the size of eQVzz/h, for the isotope's tabulated quadrupole moment Q (Stone, IAEA, INDC(NDS)-0833, 2021). A site's number counts its element's sites in the structure's order.", "Spin–orbit coupling is left out, which can move the gradients at and beside Au. In our tests it moved some heavy elements' by next to nothing, and Bi's in Bi₂Se₃ by over half."], "caution": "Some of these results are doubtful; see the notes after them.", "values": {"sites": {"Cu": {"Vzz_1e21_V_per_m2": 0.81, "asymmetry": 0.87, "isotope": "63Cu", "quadrupole_coupling_size_MHz": 4.32, "highest_NQR_line_MHz": 2.42}, "Au1": {"Vzz_1e21_V_per_m2": 3.64, "asymmetry": 0.34, "Vzz_axis": "towards a neighbouring Cu", "isotope": "197Au", "quadrupole_coupling_size_MHz": 48.2, "highest_NQR_line_MHz": 24.5}, "Au2": {"Vzz_1e21_V_per_m2": 4.49, "asymmetry": 0.61, "Vzz_axis": "at 33° to its shortest bond (to Cu)", "isotope": "197Au", "quadrupole_coupling_size_MHz": 59.3, "highest_NQR_line_MHz": 31.4}, "Au3": {"Vzz_1e21_V_per_m2": 3.48, "asymmetry": 0.88, "Vzz_axis": "at 32° to its shortest bond (to Cu)", "isotope": "197Au", "quadrupole_coupling_size_MHz": 46.1, "highest_NQR_line_MHz": 25.8}}}, "structure": {"cell": {"a": 12.22, "b": 2.899, "c": 5.807, "beta": 103.59}, "sites": [["Cu", "2a", 0, 0, 0], ["Au", "2c", 0, 0, 0.5], ["Au", "4i", 0.3371, 0, 0.6769], ["Au", "4i", 0.3404, 0, 0.1595]], "relaxed_in": "r²SCAN", "starting_structure": "a calculated one from the Alexandria database"}, "ground_state": {"method": "r²SCAN", "program": "dft", "energy_above_hull_meV_per_atom": 19, "magnetic_order": "none"}, "notes_on_the_results": {"notes": ["At Au3, a coarser mesh of k-points changes the gradient by 8%.", "By Löwdin's projections in the DFT code, Au1's d orbitals hold 9.77 electrons, and dxy + dx²−y² − (dxz + dyz)/2 − dz² is 0.00, with z along the axis of Vzz; Au2's d orbitals hold 9.78 electrons, and dxy + dx²−y² − (dxz + dyz)/2 − dz² is −0.01, with z along the axis of Vzz; Au3's d orbitals hold 9.77 electrons, and dxy + dx²−y² − (dxz + dyz)/2 − dz² is 0.00, with z along the axis of Vzz. These counts move charge from anions to cations, so they compare only between sites with like neighbours, and to about 0.03 electron. A positive imbalance makes Vzz more positive, but uneven p orbitals, which aren't counted, often outweigh it.", "The gradient at Au1, Au2 and Au3 is less sure than the known error says. Those of linear gold(I) were 11 to 38% too small, and those of square-planar gold(III) up to 1.9 mm/s off, most of all where the measured one is near zero.", "At Cu, a coarser mesh of k-points may change the gradient by up to a quarter, or by 0.04 × 10²¹ V/m² where it is small.", "Where the asymmetry is near 1, Vzz's sign and axis say little.", "The remaining notes are on the crystal's structure and ground state.", "The crystal's relaxation began in space group Cm with 6 atoms in the primitive cell, and ended within 0.03 Å of the higher symmetry of space group C2/m.", "Another structure of this formula, one from Alexandria in space group P4/mmm, lies 18 meV per atom below the crystal."]}, "run_times": {"this_property": ["r²SCAN single point with electric field gradients (6 atoms, 4,320 k-points): 88 s on 16 vCPUs (Intel Xeon).", "r²SCAN single point with electric field gradients on a coarser k-mesh as a check (6 atoms, 2,160 k-points): 2.3 min on 4 vCPUs (Intel Xeon).", "r²SCAN single point (6 atoms, 972 k-points): 64 s on 4 vCPUs (Intel Xeon).", "Together these used 37 vCPU-minutes."]}}